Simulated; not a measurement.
{"material": "amorphous SiO₂/largely crystalline HfO₂ with an oxide layer of 50% Gd and 50% La", "family": "dipole layers between amorphous silica and largely crystalline hafnia", "design": {"dopant": "La", "codopant": "Gd", "share": 50}, "added_cations_1e14_per_cm2": {"Gd": 3.63, "La": 3.63}, "method": "Learned potentials made this structure. NEP89 quenched the two films, and PET-MAD relaxed them, and then, with every mass set to 25 u, melted the middle of the stack at 5000 K, held it at 3200 K for 4.5 ps, cooled it to 1400 K in 9 ps and then to 100 K, and relaxed it. r²SCAN in VASP at 420 eV (PAW, Γ point, dipole correction) then relaxed it for up to 12 steps, towards 0.12 eV/Å. Atoms tagged 0 stayed where the potentials put them, and those tagged 2 moved as one body. A threshold shift is the vacuum step of a blank, which is the same stack with a layer of HfO₂, less this stack's. The learned potential is poor for open 4f shells, so it melted Y in place of Gd, and only the DFT relaxation tells the two apart. There Gd is trivalent, with its 4f electrons held in the core, so their levels are left out of the gap. Our DFT code has no PAW file of Eu, Gd or Yb with 4f in the core, so VASP calculated these cells. The undoped ones are our DFT code's.", "check_against_measurements": "This method missed its check: for six elements, differences between mean shifts were 0.32 V off, where 0.25 was allowed and predicting no change gives 0.44. That supports a large change's direction, and not its size. The other quantities are unchecked. Measured with Gd alone, in other stacks: about −0.35 V from a cap of unknown dose, though +0.11 V without the gate's silicon overlayer (Caraveo-Frescas et al., Applied Physics Letters, 2012).", "limits": "There is no silicon channel, gate metal or fixed charge, and the layer was put at the interface by hand. The potentials have no explicit long-range electrostatics. PET-MAD's energies favour large dipoles more than r²SCAN's do, so it probably exaggerates differences between layers. The slab's free faces can set its gap. The melt's height is fixed by an assumed volume for each oxide, which the added thickness mostly repeats.", "note": "This is one small glass. Its step scatters from glass to glass by 0.6 to 1.2 V, depending on the layer, so only the mean of many is a prediction. A state's shares are of its weight inside VASP's PAW spheres, and another division would give other shares.", "zero_of_the_shifts": "The blank only adds HfO₂ to HfO₂, which should shift nothing, yet its vacuum step lies 0.26 ± 0.05 V from that of the stack with no layer, for an unknown cause. So the zero of these shifts is unsure by about that much, and those from the blank were mostly more negative than the measured ones.", "threshold_shift_of_all_cells_V": {"mean": -0.617, "standard_error": 0.077, "cells": 128, "mean_from_the_stack_with_no_layer": -0.352}, "r2SCAN": {"vacuum_step_hafnia_less_silica_eV": -2.104, "slab_gap_eV": 3.8, "highest_filled_state_shares": {"O": 0.9, "Si": 0.0, "Hf": 0.02, "Gd": 0.07, "La": 0.01}, "lowest_empty_state_shares": {"O": 0.14, "Si": 0.0, "Hf": 0.86, "Gd": 0.0, "La": 0.0}, "threshold_shift_V": 1.557, "largest_force_left_eV_per_angstrom": 0.437, "dopants": {"Gd": {"effective_coordination_number": 5.28, "oxygen_bond_angstrom": 2.269, "share_of_its_oxygens_on_Si": 0.44, "share_of_its_oxygens_on_Hf": 0.62}, "La": {"effective_coordination_number": 5.91, "oxygen_bond_angstrom": 2.405, "share_of_its_oxygens_on_Si": 0.26, "share_of_its_oxygens_on_Hf": 0.78}}, "Si_O_Si_bridges": 43, "oxygens_on_one_Si": 11, "O_O_bonds": 0}, "structure_from_the_learned_potentials": {"cell_angstrom": [10.5, 10.5, 29.0], "elements": "O O Si Si O O O O O Si O O O Si Si Si O O Si O Si O O Si O Si O Si O O O O O O O Si Si O Si O Si Si Si O O O Si Si O Si O O O O Si O O Si O O O O O O Si O O O O O Si O Hf O O O O Hf Hf Hf O O O O O Hf O Hf O Hf O O O O Hf Hf O O Hf O O O Hf Hf Hf O O O O Hf O O Hf O O Hf Hf O O O O O O O O Hf O Hf O O O O Hf O O O Hf Hf O Hf O O Hf O O Gd O La O La Gd La O O O O Gd O O La Gd O O O", "tags": "01011100010100111110101100111011011000000010000101000001101110110101001122121222111121212111222212121112122211222112112212211112111212212221121211111111111111111111", "positions_angstrom": [[4.548, 9.423, 6.214], [9.905, 3.551, 9.214], [1.286, 8.733, 8.823], [0.454, 2.409, 9.695], [0.467, 9.999, 15.419], [3.417, 0.448, 10.275], [8.358, 1.677, 8.384], [8.595, 7.397, 7.677], [8.01, 4.345, 7.489], [4.703, 5.92, 10.142], [7.079, 8.586, 5.724], [10.101, 1.348, 10.57], [4.397, 6.359, 8.601], [4.321, 5.8, 7.104], [5.846, 7.261, 12.47], [2.503, 10.122, 11.336], [8.797, 8.424, 10.106], [9.004, 4.29, 11.984], [9.733, 5.597, 11.324], [0.946, 1.65, 8.366], [9.366, 7.27, 9.085], [2.76, 8.645, 8.135], [5.913, 1.303, 9.614], [10.084, 8.7, 15.697], [8.089, 6.135, 5.498], [7.242, 4.876, 6.144], [7.299, 8.205, 12.386], [4.305, 1.721, 9.782], [3.237, 9.348, 12.494], [6.336, 0.711, 5.242], [5.075, 7.261, 11.059], [3.303, 5.328, 10.769], [6.229, 2.314, 7.281], [5.315, 8.149, 13.724], [2.35, 4.088, 12.971], [0.662, 1.818, 6.755], [0.393, 9.435, 6.148], [3.767, 2.085, 8.216], [6.037, 2.273, 5.684], [2.039, 2.406, 6.179], [8.977, 3.139, 7.953], [6.831, 1.205, 8.282], [10.337, 0.671, 12.002], [0.237, 0.528, 5.849], [6.647, 10.227, 7.661], [4.456, 2.57, 5.543], [3.451, 2.866, 6.798], [8.827, 8.378, 11.736], [1.895, 8.942, 5.706], [2.132, 4.416, 11.387], [9.952, 2.892, 6.67], [6.951, 3.549, 5.172], [3.434, 4.455, 7.08], [9.718, 8.455, 5.555], [8.378, 7.651, 6.09], [4.313, 2.738, 11.032], [1.646, 3.122, 10.508], [3.227, 8.516, 6.561], [9.478, 9.805, 12.174], [0.815, 5.385, 11.44], [1.437, 0.582, 12.222], [3.613, 6.975, 6.234], [7.526, 2.792, 13.413], [5.909, 4.911, 10.363], [6.135, 9.835, 6.163], [9.067, 5.887, 9.882], [0.512, 7.299, 8.999], [6.647, 9.1, 18.169], [0.296, 9.447, 7.761], [5.799, 5.492, 6.538], [9.059, 3.254, 13.25], [1.458, 9.323, 10.319], [1.448, 0.138, 22.298], [5.283, 8.892, 21.819], [9.352, 10.334, 19.318], [0.08, 0.142, 23.771], [1.342, 7.103, 20.172], [9.285, 1.887, 23.398], [1.448, 7.138, 22.297], [9.285, 8.886, 23.401], [2.707, 0.972, 15.734], [6.081, 3.591, 19.953], [8.45, 1.179, 16.266], [5.946, 5.383, 17.91], [5.328, 7.141, 23.777], [7.318, 3.582, 18.228], [8.14, 0.137, 23.827], [5.41, 8.905, 19.701], [2.56, 1.888, 22.015], [10.469, 5.567, 19.63], [5.065, 3.725, 14.494], [9.088, 8.404, 14.438], [0.081, 7.141, 23.772], [8.14, 3.638, 23.825], [4.033, 8.886, 23.402], [6.697, 7.138, 22.303], [4.06, 10.361, 19.251], [0.033, 5.394, 21.814], [2.739, 0.162, 17.608], [7.808, 1.888, 22.015], [6.34, 10.112, 15.402], [4.816, 1.209, 13.901], [2.089, 3.57, 18.067], [1.448, 3.638, 22.298], [5.102, 1.643, 19.598], [8.14, 7.137, 23.828], [5.329, 0.14, 23.776], [7.809, 5.389, 22.014], [8.692, 4.91, 18.848], [5.015, 5.588, 19.683], [7.811, 8.887, 22.015], [5.329, 3.64, 23.777], [4.032, 5.387, 23.403], [3.682, 5.896, 15.845], [0.912, 3.565, 19.966], [4.033, 1.887, 23.404], [7.91, 0.209, 17.928], [6.511, 7.102, 20.176], [0.034, 8.892, 21.815], [5.282, 5.393, 21.82], [3.374, 4.819, 18.945], [0.08, 3.639, 23.77], [2.888, 3.639, 23.825], [0.521, 7.362, 15.911], [8.671, 2.175, 18.824], [10.41, 1.66, 19.691], [6.807, 6.914, 15.759], [6.698, 0.137, 22.304], [6.476, 0.21, 20.214], [4.138, 7.393, 19.307], [1.234, 0.199, 20.263], [2.888, 0.138, 23.826], [7.136, 8.528, 14.685], [0.033, 1.893, 21.813], [2.562, 8.888, 22.011], [1.413, 9.197, 18.118], [9.284, 5.388, 23.4], [6.696, 3.638, 22.303], [5.282, 1.893, 21.819], [5.564, 5.306, 15.64], [6.279, 1.663, 17.944], [2.887, 7.138, 23.825], [0.268, 8.896, 19.698], [2.56, 5.388, 22.013], [9.49, 7.359, 19.424], [4.013, 9.803, 14.51], [9.863, 1.792, 13.109], [0.117, 1.665, 15.656], [1.903, 3.572, 16.003], [2.606, 7.184, 17.566], [5.862, 3.762, 12.163], [7.805, 7.058, 17.95], [7.003, 3.836, 16.278], [3.632, 9.155, 16.67], [3.538, 2.14, 18.372], [0.961, 1.725, 17.953], [6.52, 1.868, 15.19], [0.913, 5.309, 17.895], [8.965, 8.968, 16.914], [1.178, 5.408, 14.812], [3.261, 2.574, 14.305], [9.885, 3.894, 14.481], [6.083, 5.804, 13.142], [9.56, 6.988, 12.182]]}, "structure_after_r2SCAN": {"cell_angstrom": [10.5, 10.5, 29.0], "elements": "O O Si Si O O O O O Si O O O Si Si Si O O Si O Si O O Si O Si O Si O O O O O O O Si Si O Si O Si Si Si O O O Si Si O Si O O O O Si O O Si O O O O O O Si O O O O O Si O Hf O O O O Hf Hf Hf O O O O O Hf O Hf O Hf O O O O Hf Hf O O Hf O O O Hf Hf Hf O O O O Hf O O Hf O O Hf Hf O O O O O O O O Hf O Hf O O O O Hf O O O Hf Hf O Hf O O Hf O O Gd O La O La Gd La O O O O Gd O O La Gd O O O", "tags": "01011100010100111110101100111011011000000010000101000001101110110101001122121222111121212111222212121112122211222112112212211112111212212221121211111111111111111111", "positions_angstrom": [[4.548, 9.423, 6.214], [9.914, 3.564, 9.2], [1.286, 8.733, 8.823], [0.475, 2.436, 9.663], [0.424, 9.97, 15.017], [3.546, 0.3, 10.225], [8.358, 1.677, 8.384], [8.595, 7.397, 7.677], [8.01, 4.345, 7.489], [4.802, 5.893, 10.084], [7.079, 8.586, 5.724], [10.167, 1.368, 10.547], [4.397, 6.359, 8.601], [4.321, 5.8, 7.104], [5.938, 7.199, 12.407], [2.573, 10.036, 11.275], [8.885, 8.353, 10.268], [9.188, 4.189, 11.843], [9.819, 5.524, 11.148], [0.946, 1.65, 8.366], [9.352, 7.296, 9.114], [2.76, 8.645, 8.135], [5.935, 1.369, 9.631], [10.077, 8.647, 15.221], [8.089, 6.135, 5.498], [7.242, 4.876, 6.144], [7.37, 8.091, 12.365], [4.292, 1.664, 9.753], [3.172, 9.124, 12.41], [6.336, 0.711, 5.242], [5.188, 7.213, 10.995], [3.466, 5.253, 10.776], [6.229, 2.314, 7.281], [5.381, 8.042, 13.676], [2.183, 4.114, 12.805], [0.662, 1.818, 6.755], [0.393, 9.435, 6.148], [3.767, 2.085, 8.216], [6.037, 2.273, 5.684], [2.039, 2.406, 6.179], [8.977, 3.139, 7.953], [6.831, 1.205, 8.282], [10.497, 0.664, 11.938], [0.237, 0.528, 5.849], [6.647, 10.227, 7.661], [4.456, 2.57, 5.543], [3.451, 2.866, 6.798], [9.019, 8.291, 11.959], [1.895, 8.942, 5.706], [2.166, 4.43, 11.213], [9.952, 2.892, 6.67], [6.951, 3.549, 5.172], [3.434, 4.455, 7.08], [9.718, 8.455, 5.555], [8.378, 7.651, 6.09], [4.199, 2.643, 11.041], [1.745, 3.096, 10.379], [3.227, 8.516, 6.561], [9.691, 9.806, 12.087], [0.903, 5.402, 10.991], [1.627, 0.649, 12.154], [3.613, 6.975, 6.234], [7.596, 2.674, 13.179], [6.007, 4.858, 10.184], [6.135, 9.835, 6.163], [9.011, 5.863, 9.802], [0.512, 7.299, 8.999], [6.587, 9.023, 17.834], [0.296, 9.447, 7.761], [5.799, 5.492, 6.538], [9.116, 3.2, 13.124], [1.441, 9.368, 10.291], [1.354, 0.093, 21.906], [5.189, 8.847, 21.427], [9.315, 10.251, 18.77], [-0.015, 0.097, 23.379], [1.277, 7.054, 19.791], [9.191, 1.843, 23.006], [1.353, 7.093, 21.905], [9.191, 8.841, 23.009], [2.737, 0.865, 15.519], [6.04, 3.539, 19.622], [8.412, 1.174, 15.964], [5.95, 5.325, 17.634], [5.234, 7.096, 23.385], [7.233, 3.562, 17.858], [8.046, 0.093, 23.435], [5.316, 8.864, 19.322], [2.466, 1.843, 21.623], [10.422, 5.502, 19.236], [4.936, 3.591, 14.114], [9.138, 8.367, 13.883], [-0.014, 7.096, 23.38], [8.045, 3.594, 23.433], [3.938, 8.842, 23.01], [6.602, 7.093, 21.911], [3.984, 10.352, 19.041], [-0.062, 5.349, 21.422], [2.697, 0.119, 17.393], [7.714, 1.843, 21.623], [6.347, 10.068, 15.304], [4.814, 1.008, 13.573], [2.065, 3.509, 17.747], [1.353, 3.593, 21.906], [5.06, 1.611, 19.265], [8.045, 7.092, 23.436], [5.234, 0.095, 23.384], [7.714, 5.344, 21.622], [8.674, 4.825, 18.454], [4.955, 5.541, 19.332], [7.716, 8.842, 21.623], [5.234, 3.595, 23.385], [3.938, 5.342, 23.011], [3.707, 5.86, 15.58], [0.835, 3.521, 19.616], [3.939, 1.842, 23.012], [7.747, 0.186, 17.534], [6.436, 7.07, 19.827], [-0.061, 8.847, 21.423], [5.188, 5.348, 21.428], [3.33, 4.791, 18.57], [-0.015, 3.594, 23.378], [2.793, 3.594, 23.433], [0.489, 7.347, 15.535], [8.544, 2.114, 18.51], [10.288, 1.604, 19.322], [6.918, 6.766, 15.436], [6.603, 0.092, 21.912], [6.429, 0.164, 19.83], [4.074, 7.332, 19.007], [1.118, 0.145, 19.893], [2.794, 0.093, 23.434], [7.229, 8.502, 14.586], [-0.062, 1.848, 21.421], [2.467, 8.843, 21.619], [1.334, 9.148, 17.752], [9.19, 5.343, 23.008], [6.602, 3.594, 21.911], [5.187, 1.848, 21.427], [5.539, 5.251, 15.118], [6.183, 1.647, 17.568], [2.793, 7.093, 23.433], [0.197, 8.845, 19.317], [2.466, 5.343, 21.621], [9.467, 7.292, 19.007], [4.03, 9.661, 14.397], [10.026, 1.801, 13.03], [0.097, 1.633, 15.468], [1.928, 3.429, 15.727], [2.567, 7.126, 17.28], [5.936, 3.618, 11.918], [7.716, 6.974, 17.646], [6.865, 3.813, 15.923], [3.683, 9.099, 16.595], [3.479, 2.092, 18.117], [0.932, 1.678, 17.683], [6.418, 1.803, 14.912], [0.876, 5.237, 17.51], [8.745, 8.837, 16.247], [1.171, 5.307, 14.62], [3.151, 2.324, 13.791], [9.789, 3.863, 14.428], [6.066, 5.687, 13.041], [9.714, 6.802, 12.161]]}, "run_times": ["melt and quench of 2 cells with the learned potential PET-MAD, 64 runs (164 atoms): 2,233 to 5,214 s each on 4 vCPUs (AMD EPYC, Intel Xeon).", "r²SCAN relaxation in VASP, 128 runs (164 atoms): 1,324 to 6,794 s each on 16 vCPUs (AMD EPYC, Intel Xeon).", "HSE06 single point in VASP, 4 runs (164 atoms): 1,535 to 2,508 s each on 16 vCPUs (AMD EPYC)."]}